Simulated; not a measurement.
{"formula": "LaMg4Ag2", "space_group": "P4_2/mnm", "property": "Bader charges", "method": {"name": "r²SCAN, with Bader's analysis of the density", "program": "our DFT code", "known_error": "In our tests on over 100 crystals, our DFT code's and VASP's mean charges of an element differed by 0.01 e in the median, and by about 0.3 e at most, in perchlorates, where our DFT code's match a calculation with all the electrons."}, "notes": ["A Bader charge is not an oxidation state: in a salt it's usually smaller, and in an alloy it also counts how the atoms share the space.", "Our own script averages the atoms' charges, and gives any maximum of the density on a bond between two like atoms of a non-metal or metalloid to those atoms.", "Electrons between the atoms, as in an electride, count as an atom's unless the density has a maximum there."], "values": {"mean_charges_e": {"La": 1.39, "Mg": 1.21, "Ag": -3.11}, "mean_basin_volumes_Å3": {"La": 26.7, "Mg": 10.0, "Ag": 47.1}}, "structure": {"cell": {"a": 8.296, "c": 4.678}, "sites": [["La", "2a", 0, 0, 0], ["Mg", "8i", 0.1594, 0.589, 0], ["Ag", "4f", 0.2783, 0.2783, 0]], "relaxed_in": "r²SCAN", "starting_structure": "a calculated one from the Alexandria database"}, "ground_state": {"method": "r²SCAN", "program": "our DFT code", "energy_above_hull_meV_per_atom": 0, "magnetic_order": "none"}, "run_times": {"this_property": ["Our DFT code, r²SCAN single point with Bader charges (14 atoms, 252 k-points): 43 s on 4 vCPUs (AMD EPYC)."]}}